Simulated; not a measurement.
{"formula": "InAs", "space_group": "F-43m", "property": "a dopant's or impurity's charge states, levels and formation energy", "of": {"defect": "interstitial O"}, "series": ["Guests between the atoms in InAs (F-43m)", "O between the atoms in different crystals"], "results": {"r²SCAN+rVV10": {"method": {"name": "r²SCAN+rVV10 supercell at one k-point, searched from several starting structures in PBEsol, corrected for its size, and set against HSE06's band edges, with the energies of the states that are stable or nearly so from a larger supercell of 128 atoms at four k-points", "program": "VASP 6.6.1 for the supercells and the alignment of the band edges, and our DFT code for the host's permittivities, gap in HSE06 and competing phases, with our own scripts for the search, the relaxations and the size correction", "known_error": "As it's run here, against 10 measured levels of interstitials (all in Si or Ge), this method was 0.08 eV off on average, or 7% of the gap (18% at worst), where guessing mid-gap is 27% off. Any that it didn't find in the gap (2) count as at its edge. That passed our mark. For impurities of all sorts it missed our pass mark in Ge, since it lacked over a fifth of the levels and it often mistook the change from one guest to another: 29 levels were 24% of the gap off on average, and mostly too high. The tests of the method as it's run here weren't blind: the calculation, and our rules for which values count, were refined after results on those cases had been seen, though nothing was fitted to them. Formation energies were checked only for 8 interstitial 3d metals in Si, and were 0.43 eV (16%) from measured ones on average, and mostly too low.", "formation_energies": "They are VASP's, all raised by 0.06 eV, which is our DFT code's difference from it on single points at a charge of 0, each with its own elements. That is because VASP's PAW files here are lighter."}, "values": {"host_band_gap_in_HSE06_eV": 0.43, "stable_charges": [0], "further_charges_may_be_stable": true, "transition_levels": [], "formation_energy_with_fermi_level_at_valence_band_top_eV": {"0": 1.92}, "formation_energy_with_fermi_level_in_mid_gap_eV": 1.92, "growth_for_these_energies": {"favours_the_defect": "most", "chemical_potentials_from_elements_at_0_K_eV": {"O": -2.71}, "in_equilibrium_with": ["elemental As", "solid In₂O₃ from the Materials Project"]}}, "bader_charges": {"method": "Bader's partition of r²SCAN+rVV10's density in our DFT code, on VASP's structures and spins, in units of e. They are usually much smaller than formal charges.", "by_the_cell's_charge": {"0": {"guest": -1.21, "nearest_neighbours": [{"element": "In", "count": 1, "mean_charge": 1.06, "in_the_perfect_crystal": 0.84}, {"element": "As", "count": 1, "mean_charge": 0.06, "in_the_perfect_crystal": -0.84}]}}}, "second_code": {"method": "Our DFT code repeated the stable states in r²SCAN+rVV10 as single points on VASP's structures and spins, with its own PAW files and its own energies of the elements. It then searched each for a lower electronic state, with the spin free and the atoms held. The structures, the band edges, any change in a larger supercell and any hydrogen-like estimate are taken from the first calculation, so those aren't checked.", "formation_energy_from_the_elements_in_mid_gap": {"VASP_eV": -0.85, "dft_eV": -0.79, "difference_as_percent": 7.3}, "search_by_charge": {"0": "It found no state more than 0.05 eV lower."}}}, "HSE06": {"method": {"name": "HSE06 supercell at one k-point, with the atoms relaxed from where r²SCAN+rVV10 left them after a search in PBEsol, and corrected for its size, with r²SCAN+rVV10's changes of energy in a larger supercell of 128 atoms at four k-points", "program": "Our DFT code, after the semilocal runs in VASP 6.6.1, with our own scripts for the search, the relaxations and the size correction", "known_error": "As it's run here, against 9 measured levels of interstitials (all in Si or Ge), this method was 0.13 eV off on average, or 12% of the gap (28% at worst), where guessing mid-gap is 26% off. Any that it didn't find in the gap (2) count as at its edge. That missed our pass mark, since it lacked over a fifth of the levels. It gave no value for 1 more. For impurities of all sorts it missed our pass mark in Ge, since it lacked over a fifth of the levels and it often mistook the change from one guest to another: 30 levels were 24% of the gap off on average, and mostly too high. The tests of the method as it's run here weren't blind: the calculation, and our rules for which values count, were refined after results on those cases had been seen, though nothing was fitted to them."}, "values": {"host_band_gap_eV": 0.43, "stable_charges": [0], "further_charges_may_be_stable": true, "transition_levels": []}}, "DD-RSH-CAM": {"method": {"name": "DD-RSH-CAM supercell at one k-point, with the atoms relaxed from where r²SCAN+rVV10 left them after a search in PBEsol, and corrected for its size, with r²SCAN+rVV10's changes of energy in a larger supercell of 128 atoms at four k-points", "program": "Our DFT code, after the semilocal runs in VASP 6.6.1, with our own scripts for the search, the relaxations and the size correction", "known_error": "As it's run here, against 9 measured levels of interstitials (all in Si or Ge), this method was 0.23 eV off on average, or 20% of the gap (54% at worst), and mostly too high, where guessing mid-gap is 26% off. Any that it didn't find in the gap (2) count as at its edge. That missed our pass mark, since it lacked over a fifth of the levels. It gave no value for 1 more. For impurities of all sorts it missed our pass mark in Ge, since it lacked over a fifth of the levels and it often mistook the change from one guest to another: 30 levels were 23% of the gap off on average, and mostly too high. The tests of the method as it's run here weren't blind: the calculation, and our rules for which values count, were refined after results on those cases had been seen, though nothing was fitted to them."}, "values": {"host_band_gap_eV": 0.53, "stable_charges": [0], "further_charges_may_be_stable": true, "transition_levels": []}}}, "agreement": "The functionals r²SCAN+rVV10, HSE06 and DD-RSH-CAM agree that this defect stays neutral, with no donor or acceptor level. Further charges may be stable in each. These results aren't independent: the hybrids start from r²SCAN+rVV10's structures and spins, or from each other's, and try no other charge, and r²SCAN+rVV10 takes HSE06's band edges.", "formation_energy_from_the_elements_in_mid_gap": {"about": "The guest comes from its element at 0 K, and any atom that it replaces returns to its own, so no compound limits their chemical potentials. The Fermi level is in the middle of HSE06's gap, and each method has its own lowest charge there. The elements have r²SCAN's structures and magnetic orders in each method, but for weak moments and moves worth under 0.05 eV, and any change that r²SCAN found in a larger supercell is added in each. Unless it's noted otherwise, the r²SCAN and rev-vdW-DF2 values are VASP's, shifted by our DFT code's difference from it on single points in r²SCAN. The HSE06 value comes from the same code and supercells as its levels, with no dispersion forces. The rev-vdW-DF2 value comes from single points in VASP on r²SCAN's structures and spins, at each charge within 0.5 eV of the lowest in r²SCAN. HSE06's and rev-vdW-DF2's formation energies haven't been checked against measurements.", "r²SCAN+rVV10": {"program": "VASP, shifted towards our DFT code", "charge": 0, "energy_eV": -0.79}, "HSE06": {"program": "our DFT code", "charge": 0, "energy_eV": -0.48, "by_charge_with_fermi_level_at_valence_band_top_eV": {"0": -0.48}}, "rev-vdW-DF2": {"program": "VASP, shifted towards our DFT code", "charge": 0, "energy_eV": -0.8}, "agreement": {"on_the_sign": "they agree", "spread_eV": 0.32, "spread_as_percent_of_the_mean_size": 46}}, "explaining_quantities": {"about": "These are for the first supercell, and the charges that came out stable, except those whose energy is only an estimate. Each functional relaxes from the last one's structure, and stops once it's predicted to gain under 8 meV more (16 in r²SCAN, after its first step), so distances may be a few hundredths of an Å off its own minimum, or still the last one's. One k-point can split bonds that should be equal, by as much as 6% for a soft centre in a narrow gap, and so a splitting of that size doesn't show a real distortion. A guest's move off its site may be false too. Orbitals are Kohn–Sham ones at the supercell's one k-point, which misses the band edges, and count from that functional's own valence-band top with no correction for the cell's charge, so they aren't transition levels. The nearest atoms needn't all be bonded.", "host_band_edges_on_r²SCAN+rVV10's_structure_with_the_mean_potentials_aligned": {"r²SCAN+rVV10": {"valence_band_top_eV": 0.0, "conduction_band_bottom_eV": 0.13}, "HSE06": {"valence_band_top_eV": -0.16, "conduction_band_bottom_eV": 0.26}}, "host_static_permittivity_in_HSE06_principal_values": [14.7, 14.7, 14.7], "r²SCAN+rVV10": {"moments_and_shares": "within VASP's atomic spheres", "by_charge": {"0": {"nearest_atoms_Å": {"As": [1.79, 3.04], "In": [2.06, 3.16]}, "largest_move_of_a_host_atom_Å": 0.47, "the_cell's_moment_μB": 0, "highest_filled_orbital": {"eV": -0.16, "percent_on_the_guest": 1}, "lowest_empty_orbital": {"eV": 1.54, "percent_on_the_guest": 0}}}}, "HSE06": {"moments_and_shares": "Hirshfeld's and Voronoi's, in our DFT code", "by_charge": {"0": {"nearest_atoms_Å": {"As": [1.76, 3.06], "In": [2.02, 3.15]}, "largest_move_of_a_host_atom_Å": 0.44, "the_cell's_moment_μB": 0, "highest_filled_orbital": {"eV": -0.22, "percent_on_the_guest": 1}, "lowest_empty_orbital": {"eV": 1.95, "percent_on_the_guest": 0}}}}, "DD-RSH-CAM": {"moments_and_shares": "Hirshfeld's and Voronoi's, in our DFT code", "by_charge": {"0": {"nearest_atoms_Å": {"As": [1.74, 3.07], "In": [2.0, 3.16]}, "largest_move_of_a_host_atom_Å": 0.43, "the_cell's_moment_μB": 0, "highest_filled_orbital": {"eV": -0.21, "percent_on_the_guest": 1}, "lowest_empty_orbital": {"eV": 2.03, "percent_on_the_guest": 0}}}}}, "structure": {"host": {"relaxed_in": "r²SCAN+rVV10", "relaxed_by": "our DFT code", "cell": {"a": 6.082}, "sites": [["In", "4a", 0, 0, 0], ["As", "4c", 0.25, 0.25, 0.25]], "starting_structure": "a measured one from the Crystallography Open Database"}, "defect_in_r²SCAN+rVV10": {"supercell_vectors_Å": [[9.123, 0.0, -9.123], [0.0, 9.123, -9.123], [9.123, 9.123, 0.0]], "the_16_nearest_atoms_from_the_guest_by_charge_Å": {"0": [["As", -1.31, -0.2, 1.19], ["In", 0.66, 1.79, -0.78], ["As", 2.08, 0.13, -2.21], ["In", 0.29, -1.57, 2.73], ["In", -2.84, -1.54, -0.46], ["As", 1.83, -2.9, 1.05], ["In", 3.33, -1.38, -0.48], ["As", -1.17, -2.91, -1.97], ["In", 0.36, -1.38, -3.48], ["As", 1.87, 3.13, 1.08], ["As", -1.22, 3.1, -1.99], ["In", -2.57, 1.75, 2.46], ["As", 1.84, 0.05, 4.09], ["In", 0.34, -4.45, -0.46], ["In", 3.37, 1.56, 2.55], ["As", -4.23, 0.05, -2.0]]}}}, "notes": {"on all the methods": ["Charges from 0 to −2 were calculated, in a supercell of 54 atoms whose images lie 12.9 Å apart. There, at one mean-value k-point, away from Γ, VASP relaxed 24 defect structures with PBEsol, and then, with r²SCAN+rVV10, the best at each charge that the defect held. A relaxation stops, often at its first step in the second functional, once it is predicted to gain under 4 meV more in the first or 8 meV in the second (16 after its first step), and that gain is counted. One that runs out of steps may have up to 50 meV left. The size correction (after Kumagai and Oba) uses a static permittivity of 14.7, from our DFT code's perturbation theory with HSE06. Of the structures in PBEsol, 12 began from random places, at a charge of 0, and one of these came to no usable end. Where PBEsol left other forms near the best there, the lowest few were relaxed in r²SCAN+rVV10 too. Last, one in PBEsol began from the best structure of a nearby charge. That stage found no clearly lower state that is counted. Since the first supercell's size can decide between close structures, three more of them, at a charge of 0, were relaxed in r²SCAN+rVV10 in a larger one too. No clearly lower state came of that.", "No run was made at a positive charge, since the search stops where PBEsol shows no level of the defect's own for more holes, so such a state isn't ruled out.", "Only its likeliest places and some random ones were calculated, so a lower one may have been missed.", "A guest that takes a host atom's site, and leaves that atom between the others, can count as this defect too, but the search often misses such forms. The values aren't compared with those of the two as separate defects, which may cost less.", "Only the nearest neighbours are listed, so longer bonds may be left out.", "Every value leaves out spin–orbit coupling, which in r²SCAN+rVV10 narrows the host's gap by 0.11 eV (80%).", "The host was relaxed with its symmetry kept. On a coarser k-mesh that both codes took, VASP's gap with the supercell's PAW files differs from our DFT code's in HSE06 by −0.006 eV (−1.5%), and in DD-RSH-CAM by −0.042 eV (−7.8%). The conduction-band bottom is set by our DFT code's gap, so depths below it from VASP's cells would change by as much against VASP's own.", "DD-RSH-CAM's share of exact exchange comes from the electronic permittivity in HSE06, since r²SCAN nearly closes the gap, and wasn't made self-consistent. Fitted to the screening in the random-phase approximation on r²SCAN's bands, its inverse range is 1.17 Å⁻¹.", "Spin–orbit coupling closes the host's gap in r²SCAN, or nearly does, and may invert its bands, so that gap's change may understate how far the edges move.", "The search can still miss a lower structure. In 91 settled defects of a random sample, twelve further random starting structures at each charge that they held lowered the least energy at some Fermi level by over 0.1 eV in 11, in r²SCAN's first supercell. The median of those falls was 0.4 eV (17% of the gap), and the largest 1.9 eV. Counting unstable charges too, 27 of 424 states fell by over 0.1 eV. This record's values include no such further random structures.", "To scale any error here, 0.1 eV is 23% of this crystal's gap in HSE06. The tests and other runs of ours that the methods' notes cite mostly used earlier builds of the programs."], "on r²SCAN+rVV10": ["Aligned by the mean electrostatic potential, HSE06's valence-band top lies 0.16 eV below r²SCAN+rVV10's, and its conduction-band bottom 0.14 eV above r²SCAN+rVV10's, whose gap is 0.13 eV with the supercell's settings. Unless it is said below, a deep level stays put while those edges move, so its depth changes by that edge's shift.", "With r²SCAN+rVV10, VASP also relaxed the states that are stable or nearly so in a larger supercell, of 128 atoms whose images lie 17.2 Å apart, and corrected them likewise. That changed their energies by +0.30 eV at 0. In that cell they and the perfect crystal were last relaxed with four k-points in place of one, which by itself changed their energies by up to 0.12 eV. The results include those changes, while the structures are the first cell's. Any other charge takes the change of the nearest one that was repeated. Counting from the valence-band top, the first cell alone gave no level in the gap. A still larger cell might move the formation energy by up to as much again, either way.", "The defect is neutral at every Fermi level, with no level in the gap.", "At a charge of 0, it has 1 As at 1.79 Å and 1 In at 2.06 Å.", "From its element at 0 K, whatever else that would form, it costs 2.70 eV less.", "With the Fermi level at the valence-band top, the formation energy is 3.86 eV at a charge of −2. By these runs that charge is never stable, and in a larger cell the defect may not keep it.", "O₂ is taken as no richer than at 1000 K and 1 bar, and all else is at 0 K.", "The chemical potentials rest on energies at 0 K in r²SCAN+rVV10, by our DFT code, of the elements, the host and any competing phases, each relaxed within its symmetry and searched for lower magnetic states in small cells. Those phases were picked from lists of known and predicted crystals by earlier calculations and learned potentials' estimates, so one may have been missed. Unmeasured cells that seem to be only the host with a little of the guest weren't counted."], "on HSE06": ["Our DFT code then relaxed the perfect cell and two of the defect's structures in HSE06, on the same lattice but without dispersion forces. The perfect cell's atoms hardly moved. The valence-band top is the perfect cell's highest level, moved by HSE06's step from its k-point to the true top, and the gap of 0.4 eV is HSE06's by our DFT code.", "At each structure's end our DFT code searched for a lower electronic state, with the net spin free. The atoms were held in that search, so it can miss a state that is lower only once they have moved. For the states that count it found none more than 0.03 eV lower.", "With r²SCAN+rVV10, VASP also relaxed the states that are stable or nearly so in a larger supercell, of 128 atoms whose images lie 17.2 Å apart, and corrected them likewise. That changed their energies by +0.30 eV at 0. In that cell they and the perfect crystal were last relaxed with four k-points in place of one, which by itself changed their energies by up to 0.12 eV. HSE06 wasn't run in that cell, and its energies at those charges are given the same changes. Any other charge takes the change of the nearest one that was repeated.", "The defect is neutral at every Fermi level, with no level found in the gap. No positive state was found to be stable in the gap. No negative state was found to be stable in the gap.", "Counting from the valence-band top, the study from r²SCAN+rVV10's energies, in the same gap, has no level in the gap.", "At a charge of 0, it has 1 As at 1.76 Å and 1 In at 2.02 Å.", "The defect's own relaxation in HSE06 gained 0.04 eV at 0 and 0.01 eV at −2."], "on DD-RSH-CAM": ["Our DFT code then relaxed the perfect cell and two of the defect's structures in DD-RSH-CAM, on the same lattice but without dispersion forces. The perfect cell's atoms hardly moved. The valence-band top is the perfect cell's highest level, moved by DD-RSH-CAM's step from its k-point to the true top, and the gap of 0.5 eV is DD-RSH-CAM's by our DFT code. DD-RSH-CAM's share of exact exchange falls from 100% at short range to 8% at long range, which is the inverse of the crystal's electronic permittivity, and is half way between at 0.4 Å.", "At each structure's end our DFT code searched for a lower electronic state, with the net spin free. The atoms were held in that search, so it can miss a state that is lower only once they have moved. For the states that count it found none more than 0.03 eV lower.", "With r²SCAN+rVV10, VASP also relaxed the states that are stable or nearly so in a larger supercell, of 128 atoms whose images lie 17.2 Å apart, and corrected them likewise. That changed their energies by +0.30 eV at 0. In that cell they and the perfect crystal were last relaxed with four k-points in place of one, which by itself changed their energies by up to 0.12 eV. DD-RSH-CAM wasn't run in that cell, and its energies at those charges are given the same changes. Any other charge takes the change of the nearest one that was repeated.", "The defect is neutral at every Fermi level, with no level found in the gap. No positive state was found to be stable in the gap. No negative state was found to be stable in the gap.", "Counting from the valence-band top, the study from r²SCAN+rVV10's energies, in HSE06's gap of 0.4 eV, has no level in the gap.", "At a charge of 0, it has 1 As at 1.74 Å and 1 In at 2.00 Å.", "The defect's own relaxation in DD-RSH-CAM gained 0.06 eV at 0 and 0.02 eV at −2."]}, "run_times": ["HSE06 single point, with a search for lower states, in our DFT code (54 atoms): 15 s on one H200.", "HSE06 relaxation, with a search for lower states, in our DFT code, 3 runs (54 to 55 atoms): 16 to 24 s each on one H200.", "HSE06 band edges of the host in our DFT code (2 atoms): 7 s on 16 vCPUs (AMD EPYC).", "DD-RSH-CAM single point, with a search for lower states, in our DFT code (54 atoms): 24 s on one H200.", "DD-RSH-CAM relaxation, with a search for lower states, in our DFT code, 3 runs (54 to 55 atoms): 14 to 26 s each on one H200.", "DD-RSH-CAM band edges of the host in our DFT code (2 atoms): 34 s on 16 vCPUs (Intel Xeon).", "HSE06 single point of a reference in our DFT code (2 atoms): 10 s on 8 vCPUs (AMD EPYC).", "r²SCAN+rVV10 single point, with a search for lower states, in our DFT code, 2 runs (54 to 55 atoms): 54 to 58 s each on 8 vCPUs (AMD EPYC).", "r²SCAN+rVV10 single point of a reference in our DFT code (2 atoms): 19 s on 8 vCPUs (AMD EPYC)."]}